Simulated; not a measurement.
{"formula": "ScZrZn17", "space_group": "R3m", "property": "plasma frequency and Fermi velocity", "method": {"name": "r²SCAN", "program": "The DFT code and BoltzTraP2 26.3.1", "known_error": "In our tests on 28 metals, its plasma frequencies missed the measured ones by 13% in the median and were mostly too high, most of all in the magnets Fe and FeSn, at 1.7 and 2.6 times the measured."}, "notes": ["BoltzTraP2 interpolated the bands from 1794 irreducible k-points. The sums over the Fermi surface are at 300 K, without spin–orbit coupling. The plasma frequency is Drude's, unscreened. All electrons are taken to have one mean free path λ, which isn't calculated. Correlations that make electrons heavier are left out."], "structure": {"cell": {"a": 8.715, "c": 12.811}, "sites": [["Sc", "3a", 0, 0, -0.0009], ["Zr", "3a", 0, 0, 0.3336], ["Zn", "3a", 0, 0, 0.5644], ["Zn", "3a", 0, 0, 0.7657], ["Zn", "9b", 0.1625, 0.8375, 0.1508], ["Zn", "9b", 0.1674, 0.8326, 0.4991], ["Zn", "9b", 0.1735, 0.8265, 0.8471], ["Zn", "18c", 0.0005, 0.3021, 0.6659]], "relaxed_in": "r²SCAN", "starting_structure": "a calculated one from the Alexandria database"}, "values": {"plasma_frequency_eV": 3.87, "rms_fermi_velocity_1e5_m_per_s": 6.42, "resistivity_times_mean_free_path_1e-16_ohm_m2": 22.1, "lowest_plasma_frequency_eV": 3.81, "highest_plasma_frequency_eV": 4.0, "resistivity_times_mean_free_path_along_best_axis_1e-16_ohm_m2": 21.8, "resistivity_times_mean_free_path_along_worst_axis_1e-16_ohm_m2": 22.3}, "ground_state": {"method": "r²SCAN", "program": "dft", "energy_above_hull_meV_per_atom": 0, "magnetic_order": "none"}, "notes_on_the_results": {"notes": ["The plasma frequency is 3.81 eV in the ab plane and 4.00 along c, with a root mean square of 3.87. On their own k-mesh, these sums have 0.21 states per eV and atom at the Fermi level.", "The resistivity times λ is 22.3 × 10⁻¹⁶ Ω m² in the ab plane and 21.8 along c, with a harmonic mean of 22.1."]}, "run_times": {"this_property": ["r²SCAN single point with band energies, 9 runs (19 atoms, 175 k-points): from 12 s (bands at 44 k-points) to 8.2 min (bands at 1,794 k-points) on 16 vCPUs, summing to 17 min.", "BoltzTraP2, band interpolation and Boltzmann transport, 5 runs (19 atoms): from 4 s (5 bands, 44 irreducible k-points) to 18 s (6 bands, 1,794 irreducible k-points) on 4 vCPUs (Intel Xeon), summing to 36 s.", "Together these used 4.7 vCPU-hours."]}}